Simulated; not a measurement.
{"material": "amorphous SiO₂/largely crystalline HfO₂ with an oxide layer of 75% Zr and 25% Ca", "family": "dipole layers between amorphous silica and largely crystalline hafnia", "design": {"dopant": "Zr", "codopant": "Ca", "share": 25}, "added_cations_1e14_per_cm2": {"Ca": 1.81, "Zr": 5.44}, "method": "Learned potentials made this structure. NEP89 quenched the two films, and PET-MAD relaxed them, and then, with every mass set to 25 u, melted the middle of the stack at 5000 K, held it at 3200 K for 4.5 ps, cooled it to 1400 K in 9 ps and then to 100 K, and relaxed it. r²SCAN at 500 eV (PAW, Γ point, dipole correction) then relaxed it for up to 12 steps, towards 0.12 eV/Å. Atoms tagged 0 stayed where the potentials put them, and those tagged 2 moved as one body. The undoped stacks' and crystalline oxides' values were calculated beforehand in the DFT code, with the same PAW files. A threshold shift is the vacuum step of a blank, which is the same stack with a layer of HfO₂, less this stack's.", "check_against_measurements": "This method missed its check: for six elements, differences between mean shifts were 0.32 V off, where 0.25 was allowed and predicting no change gives 0.44. That supports a large change's direction, and not its size. The other quantities are unchecked. No measured shift was compared for Ca. No measured shift was compared for Zr.", "limits": "There is no silicon channel, gate metal or fixed charge, and the layer was put at the interface by hand. The potentials have no explicit long-range electrostatics. PET-MAD's energies favour large dipoles more than r²SCAN's do, so it probably exaggerates differences between layers. The slab's free faces can set its gap. The melt's height is fixed by an assumed volume for each oxide, which the added thickness mostly repeats.", "note": "This is one small glass. Its step scatters from glass to glass by 0.6 to 1.2 V, depending on the layer, so only the mean of many is a prediction. A state's shares are as the DFT code divides it among the atoms, and another division would give other shares.", "zero_of_the_shifts": "The blank only adds HfO₂ to HfO₂, which should shift nothing, yet its vacuum step lies 0.26 ± 0.05 V from that of the stack with no layer, for an unknown cause. So the zero of these shifts is unsure by about that much, and those from the blank were mostly more negative than the measured ones.", "threshold_shift_of_all_cells_V": {"mean": -0.308, "standard_error": 0.065, "cells": 126, "mean_from_the_stack_with_no_layer": -0.053}, "r2SCAN": {"vacuum_step_hafnia_less_silica_eV": -1.578, "slab_gap_eV": 4.239, "highest_filled_state_shares": {"Si": 0.03, "O": 0.95, "Hf": 0.0, "Zr": 0.01, "Ca": 0.01}, "lowest_empty_state_shares": {"Si": 0.0, "O": 0.39, "Hf": 0.6, "Zr": 0.0, "Ca": 0.0}, "threshold_shift_V": -0.027, "largest_force_left_eV_per_angstrom": 0.116, "dopants": {"Ca": {"effective_coordination_number": 5.04, "oxygen_bond_angstrom": 2.349, "share_of_its_oxygens_on_Si": 0.8, "share_of_its_oxygens_on_Hf": 0.1}, "Zr": {"effective_coordination_number": 4.83, "oxygen_bond_angstrom": 2.044, "share_of_its_oxygens_on_Si": 0.46, "share_of_its_oxygens_on_Hf": 0.54}}, "Si_O_Si_bridges": 40, "oxygens_on_one_Si": 16, "O_O_bonds": 0}, "structure_from_the_learned_potentials": {"cell_angstrom": [10.5, 10.5, 29.0], "elements": "Si Si O O Si O O Si O Si Si Si O O O O Si Si O O O O Si O O O O O Si O Si O O O O O Si O Si O Si O O O O O O O O O Si O Si Si Si Si O Si O O O O O Si Si O O O O O O Si O Hf O Hf O O O O O O O O O Hf O Hf Hf O O O O O O Hf Hf O Hf Hf O O O O O O Hf Hf O Hf Hf Hf O O Hf O Hf O O Hf O Hf O O Hf Hf O Hf O O O O O O Hf O O O O Hf O Hf O O O Zr O O O Ca O O O O Zr Zr O Zr O Zr O O O Zr Ca O", "tags": "0110000100011010001011010101101001010110101110000001011100011110110101012221211111212112122112121111211222211121222122222222121122211122112211111111111111111111111111", "positions_angstrom": [[4.136, 7.156, 6.287], [9.387, 8.056, 13.291], [7.823, 8.835, 15.755], [8.192, 3.64, 8.605], [0.783, 10.255, 5.939], [3.46, 0.611, 8.971], [5.888, 6.121, 8.505], [2.902, 9.591, 12.694], [10.328, 5.417, 7.884], [1.398, 2.364, 6.432], [1.23, 7.497, 5.858], [7.464, 4.027, 15.364], [7.319, 6.744, 11.052], [1.045, 3.868, 6.008], [1.11, 0.82, 10.114], [9.166, 0.664, 8.804], [3.33, 0.616, 7.363], [4.938, 7.411, 8.902], [8.547, 6.887, 14.01], [4.761, 0.127, 6.824], [4.153, 1.57, 14.722], [7.675, 3.073, 14.057], [5.347, 4.935, 7.483], [4.198, 9.612, 13.705], [4.253, 4.158, 8.392], [0.283, 8.077, 14.102], [7.31, 9.97, 7.04], [1.246, 6.796, 9.947], [8.86, 6.822, 10.631], [4.71, 5.647, 6.168], [8.808, 3.79, 10.096], [0.608, 2.029, 7.813], [0.932, 1.259, 5.303], [3.192, 0.265, 11.57], [3.703, 7.352, 7.846], [4.59, 7.356, 10.445], [5.804, 9.42, 7.108], [5.302, 4.157, 10.815], [8.775, 3.105, 12.858], [8.168, 1.87, 6.658], [10.479, 1.534, 9.208], [9.794, 10.191, 6.535], [9.802, 1.823, 12.832], [6.741, 3.276, 16.608], [3.057, 5.299, 10.737], [0.265, 6.257, 5.414], [1.03, 7.616, 7.487], [5.348, 8.243, 6.04], [2.071, 10.156, 6.957], [5.714, 8.797, 8.612], [7.937, 3.423, 7.032], [10.186, 2.887, 10.069], [8.584, 0.428, 7.282], [2.71, 1.088, 10.293], [3.908, 4.07, 10.02], [2.092, 6.658, 11.354], [6.418, 3.913, 6.855], [10.377, 4.962, 6.321], [2.784, 7.264, 5.43], [2.561, 8.164, 11.922], [9.349, 7.437, 9.186], [7.995, 3.227, 11.382], [4.44, 2.021, 17.989], [0.256, 6.779, 8.652], [4.983, 0.166, 14.729], [6.441, 5.273, 15.025], [2.973, 2.084, 6.734], [9.358, 5.263, 10.444], [0.846, 8.879, 5.088], [9.669, 7.66, 11.742], [8.918, 4.305, 6.077], [7.957, 10.073, 14.732], [3.446, 0.254, 23.848], [10.066, 7.252, 22.385], [5.932, 2.003, 22.085], [8.477, 5.625, 19.728], [5.93, 5.502, 22.092], [6.893, 1.531, 18.874], [1.847, 8.827, 17.973], [7.392, 3.918, 19.622], [4.546, 7.204, 20.255], [9.871, 9.007, 18.314], [0.681, 9.001, 22.092], [9.974, 5.397, 18.394], [0.679, 5.503, 22.098], [0.652, 7.123, 18.469], [1.976, 5.403, 18.223], [2.153, 2.003, 23.477], [5.522, 0.115, 18.198], [8.695, 3.751, 23.853], [8.656, 2.008, 21.889], [4.465, 8.853, 18.368], [9.455, 0.249, 20.209], [3.408, 2.01, 21.893], [1.338, 2.604, 14.857], [10.066, 3.752, 22.382], [3.195, 2.01, 19.708], [1.042, 0.096, 16.245], [0.685, 3.792, 18.68], [8.577, 2.1, 19.774], [5.931, 9.002, 22.089], [7.652, 6.409, 17.933], [9.832, 3.74, 20.287], [3.407, 9.0, 21.896], [3.444, 3.752, 23.851], [8.653, 5.501, 21.896], [2.152, 5.501, 23.481], [3.076, 8.952, 19.746], [5.05, 10.314, 16.308], [8.53, 8.875, 19.805], [2.152, 9.001, 23.48], [0.529, 0.166, 18.191], [8.695, 0.255, 23.843], [8.693, 7.252, 23.855], [7.401, 9.001, 23.477], [8.769, 4.877, 15.811], [10.069, 0.253, 22.376], [6.254, 3.751, 23.902], [3.404, 5.501, 21.895], [7.403, 2.003, 23.473], [3.443, 7.251, 23.85], [4.819, 0.253, 22.378], [6.256, 0.254, 23.903], [1.004, 3.751, 23.909], [3.327, 5.464, 19.758], [7.401, 5.501, 23.48], [9.973, 2.017, 18.315], [4.478, 6.125, 15.24], [1.006, 0.253, 23.903], [1.003, 7.254, 23.912], [6.253, 7.253, 23.905], [3.61, 4.4, 15.784], [4.497, 0.303, 20.116], [2.049, 3.696, 20.133], [4.815, 3.752, 22.377], [8.655, 8.998, 21.894], [4.568, 3.608, 20.188], [9.843, 7.253, 20.206], [0.681, 2.004, 22.089], [4.816, 7.25, 22.379], [4.939, 5.41, 18.409], [5.868, 7.33, 18.594], [5.683, 7.226, 16.458], [0.382, 7.108, 16.474], [4.767, 6.29, 13.285], [3.0, 2.582, 15.984], [1.672, 10.144, 13.622], [9.785, 4.322, 13.018], [2.066, 7.206, 19.992], [0.084, 5.667, 14.563], [6.537, 0.218, 14.261], [1.446, 5.856, 12.564], [1.928, 0.295, 19.676], [2.974, 2.732, 10.419], [7.666, 6.816, 15.894], [0.273, 0.966, 14.38], [1.983, 2.365, 17.86], [1.476, 8.551, 15.677], [8.683, 9.515, 13.351], [5.869, 3.509, 18.372], [7.253, 7.225, 20.193], [3.01, 7.449, 15.322], [9.021, 0.656, 15.308], [5.547, 6.018, 11.562], [1.088, 3.783, 11.905], [6.963, 9.26, 18.637]]}, "structure_after_r2SCAN": {"cell_angstrom": [10.5, 10.5, 29.0], "elements": "Si Si O O Si O O Si O Si Si Si O O O O Si Si O O O O Si O O O O O Si O Si O O O O O Si O Si O Si O O O O O O O O O Si O Si Si Si Si O Si O O O O O Si Si O O O O O O Si O Hf O Hf O O O O O O O O O Hf O Hf Hf O O O O O O Hf Hf O Hf Hf O O O O O O Hf Hf O Hf Hf Hf O O Hf O Hf O O Hf O Hf O O Hf Hf O Hf O O O O O O Hf O O O O Hf O Hf O O O Zr O O O Ca O O O O Zr Zr O Zr O Zr O O O Zr Ca O", "tags": "0110000100011010001011010101101001010110101110000001011100011110110101012221211111212112122112121111211222211121222122222222121122211122112211111111111111111111111111", "positions_angstrom": [[4.136, 7.156, 6.287], [9.319, 7.792, 13.241], [7.58, 8.463, 15.693], [8.192, 3.64, 8.605], [0.783, 10.255, 5.939], [3.46, 0.611, 8.971], [5.888, 6.121, 8.505], [2.723, 9.298, 12.547], [10.328, 5.417, 7.884], [1.398, 2.364, 6.432], [1.23, 7.497, 5.858], [7.219, 3.637, 15.162], [7.197, 6.891, 10.995], [1.045, 3.868, 6.008], [1.101, 0.855, 10.143], [9.166, 0.664, 8.804], [3.33, 0.616, 7.363], [4.938, 7.411, 8.902], [8.403, 6.63, 13.874], [4.761, 0.127, 6.824], [3.972, 1.146, 14.585], [7.449, 2.665, 13.882], [5.347, 4.935, 7.483], [3.996, 9.213, 13.573], [4.253, 4.158, 8.392], [0.233, 7.683, 14.0], [7.31, 9.97, 7.04], [1.182, 6.578, 9.939], [8.729, 6.812, 10.556], [4.71, 5.647, 6.168], [8.75, 3.728, 10.107], [0.608, 2.029, 7.813], [0.932, 1.259, 5.303], [3.129, 0.006, 11.482], [3.703, 7.352, 7.846], [4.569, 7.399, 10.437], [5.804, 9.42, 7.108], [5.374, 4.114, 10.774], [8.578, 2.721, 12.712], [8.168, 1.87, 6.658], [10.47, 1.553, 9.21], [9.794, 10.191, 6.535], [9.539, 1.399, 12.69], [6.444, 2.918, 16.402], [3.188, 5.274, 10.686], [0.265, 6.257, 5.414], [1.03, 7.616, 7.487], [5.348, 8.243, 6.04], [2.071, 10.156, 6.957], [5.714, 8.797, 8.612], [7.937, 3.423, 7.032], [10.179, 2.896, 10.089], [8.584, 0.428, 7.282], [2.718, 1.005, 10.308], [3.959, 3.984, 10.022], [2.006, 6.332, 11.33], [6.418, 3.913, 6.855], [10.377, 4.962, 6.321], [2.784, 7.264, 5.43], [2.408, 7.841, 11.88], [9.33, 7.421, 9.153], [7.88, 2.958, 11.236], [4.055, 1.472, 17.754], [0.256, 6.779, 8.652], [4.791, -0.257, 14.576], [6.248, 4.894, 14.749], [2.973, 2.084, 6.734], [9.096, 5.229, 10.493], [0.846, 8.879, 5.088], [9.607, 7.571, 11.679], [8.918, 4.305, 6.077], [7.761, 9.755, 14.762], [3.003, -0.327, 23.632], [9.623, 6.67, 22.168], [5.489, 1.421, 21.868], [8.08, 5.059, 19.531], [5.486, 4.92, 21.876], [6.5, 1.005, 18.621], [1.461, 8.287, 17.825], [6.993, 3.368, 19.379], [4.129, 6.651, 20.038], [9.495, 8.448, 18.116], [0.237, 8.419, 21.876], [9.597, 4.827, 18.202], [0.235, 4.922, 21.882], [0.253, 6.544, 18.297], [1.602, 4.84, 18.022], [1.71, 1.422, 23.26], [5.135, -0.426, 18.025], [8.251, 3.17, 23.637], [8.212, 1.426, 21.673], [4.067, 8.298, 18.15], [9.024, -0.327, 19.988], [2.965, 1.428, 21.676], [1.116, 2.121, 14.544], [9.622, 3.171, 22.165], [2.785, 1.467, 19.484], [0.773, -0.404, 16.076], [0.296, 3.232, 18.487], [8.174, 1.539, 19.559], [5.487, 8.42, 21.873], [7.421, 6.062, 17.781], [9.41, 3.17, 20.079], [2.963, 8.419, 21.68], [3.001, 3.17, 23.635], [8.209, 4.92, 21.68], [1.709, 4.92, 23.265], [2.682, 8.394, 19.54], [4.797, 9.794, 16.121], [8.135, 8.283, 19.586], [1.708, 8.419, 23.264], [0.11, -0.373, 17.988], [8.251, -0.327, 23.627], [8.25, 6.671, 23.638], [6.958, 8.419, 23.261], [8.515, 4.493, 15.624], [9.626, -0.329, 22.16], [5.81, 3.169, 23.686], [2.96, 4.92, 21.678], [6.96, 1.422, 23.257], [3.0, 6.67, 23.633], [4.375, -0.329, 22.162], [5.812, -0.327, 23.686], [0.56, 3.169, 23.692], [2.945, 4.91, 19.538], [6.958, 4.919, 23.263], [9.596, 1.463, 18.133], [4.272, 5.642, 15.064], [0.562, -0.328, 23.686], [0.56, 6.673, 23.696], [5.81, 6.671, 23.689], [3.378, 3.886, 15.543], [4.073, -0.255, 19.907], [1.634, 3.128, 19.947], [4.372, 3.17, 22.161], [8.212, 8.417, 21.678], [4.162, 3.051, 19.952], [9.439, 6.675, 20.011], [0.238, 1.422, 21.873], [4.372, 6.668, 22.162], [4.581, 4.88, 18.185], [5.5, 6.802, 18.403], [5.46, 6.735, 16.29], [0.065, 6.616, 16.308], [4.553, 6.115, 13.184], [2.707, 2.095, 15.778], [1.449, 9.882, 13.367], [9.628, 3.895, 12.935], [1.667, 6.64, 19.796], [-0.128, 5.306, 14.395], [6.359, -0.194, 14.139], [1.364, 5.4, 12.457], [1.515, -0.229, 19.45], [3.052, 2.639, 10.502], [7.451, 6.428, 15.746], [-0.051, 0.465, 14.218], [1.618, 1.875, 17.629], [1.301, 8.044, 15.659], [8.739, 9.298, 13.476], [5.483, 2.962, 18.128], [6.825, 6.631, 20.032], [2.81, 6.919, 15.349], [8.748, 0.379, 15.38], [5.468, 5.999, 11.502], [1.043, 3.191, 12.169], [6.548, 8.729, 18.504]]}, "run_times": ["melt and quench of 2 cells with the learned potential PET-MAD, 64 runs (166 atoms): 1,982 to 6,646 s each on 4 vCPUs (AMD EPYC, Intel Xeon).", "r²SCAN relaxation, 126 runs (166 atoms): 110 to 870 s each on 16 vCPUs (AMD EPYC, Intel Xeon).", "HSE06 single point, 4 runs (166 atoms): 451 to 991 s each on 16 vCPUs (AMD EPYC, Intel Xeon)."]}